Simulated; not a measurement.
{"formula": "SrLa2Te4", "space_group": "I-42d", "property": "band gap under pressure", "method": {"name": "r²SCAN+rVV10, from cells of slightly less and more volume with the shape and atoms relaxed, at 0 K", "program": "dft", "known_error": "In our tests of r²SCAN on nine mostly stiff crystals without moments, the gap's dE/d ln V was on average 1.0 eV from the measured one and its dE/dP 7 meV per GPa, though a soft crystal's error per GPa can be many times that."}, "notes": ["The slopes leave out spin–orbit coupling, which can change them.", "The remaining notes are on the crystal's structure and ground state.", "The gap in r²SCAN+rVV10 is typically 20 to 30% too narrow, by our tests.", "With spin–orbit coupling a gap in r²SCAN+rVV10 is usually too narrow, so it needn't be nearer the real one than the gap without."], "values": {"gap_slope_with_pressure_meV_per_GPa": -32.8, "gap_slope_with_log_volume_eV": 1.58, "least_direct_gap_slope_with_log_volume_eV": 1.31, "hydrostatic_bulk_modulus_GPa": 48.2}, "structure": {"cell": {"a": 9.743, "c": 9.747}, "sites": [["Sr", "4a", 0, 0, 0], ["La", "8d", 0.3722, 0.25, 0.125], ["Te", "16e", 0.0759, 0.1741, 0.3049]], "relaxed_in": "r²SCAN+rVV10", "starting_structure": "a calculated one, made by putting other elements into a structure from the Materials Project or the Crystallography Open Database and relaxing it with the learned potential PET-OMat"}, "ground_state": {"method": "r²SCAN+rVV10", "program": "dft", "energy_above_hull_meV_per_atom": 0, "band_gap_eV": 1.61, "band_gap_with_spin_orbit_eV": 1.36, "magnetic_order": "none"}, "notes_on_the_results": {"notes": ["With 2% less and more volume (steps of 0.02 in ln V), and the shape and atoms relaxed, the pressure changes by +1.01 and −0.92 GPa, which is a bulk modulus of 48.2 GPa. Each 1% of volume changes a by 0.33% and c by 0.33%.", "The r²SCAN+rVV10 gap changes by −32 meV when squeezed and by +31 meV when stretched, so dE/d ln V is 1.58 eV and dE/dP is −32.8 meV per GPa.", "The least direct gap changes by −27 meV when squeezed and by +26 meV when stretched, so its dE/d ln V is 1.31 eV and its dE/dP is −27.3 meV per GPa."]}, "run_times": {"this_property": ["r²SCAN+rVV10 relaxation in a fixed cell, 5 runs (14 atoms, 5×5×5 k-mesh): from 18 s (1 step) to 37 s (3 steps) on 16 vCPUs (AMD EPYC), summing to 2.2 min.", "r²SCAN+rVV10 single point with band energies, 3 runs (14 atoms, 3×3×3 k-mesh, bands at 29 k-points): 15 to 22 s each on 16 vCPUs (AMD EPYC), summing to 54 s.", "Together these used 49 vCPU-minutes."]}}